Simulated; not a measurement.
{"formula": "YInO3", "space_group": "P6_3cm", "property": "point defect", "of": {"defect": "interstitial H"}, "method": {"name": "HSE06 supercell at one k-point, with the atoms relaxed from where r²SCAN left them after a search in PBEsol, and corrected for its size, with r²SCAN's changes of energy in a larger supercell of 210 atoms", "program": "VASP 6.6.1, with our DFT code for the band gap and the permittivities, and pydefect 0.10.1 for the correction", "known_error": "Hydrogen's levels were 0.09 eV from measured ones on average in eight semiconductors, though in wide gaps it came out deep where a shallow state is also seen; those tests had no larger supercell and no relaxation in the hybrid."}, "notes": ["Charges from +1 to −1 were calculated, in a supercell of 90 atoms whose images lie 10.9 Å apart. There, at one mean-value k-point, away from Γ, VASP relaxed 21 defect structures with PBEsol, and then, with r²SCAN, the best at each charge that the defect held. A relaxation stops, often at its first step in the second functional, once it is predicted to gain under 4 meV more in the first or 8 meV in the second, and that gain is counted. One that runs out of steps may have up to 50 meV left. The size correction (after Kumagai and Oba) uses a static permittivity of 12.5 to 12.7 by axis.", "Only its likeliest places were calculated, so a lower one may have been missed. Only the nearest neighbours are listed, so longer bonds may be left out.", "The remaining notes are on the crystal's structure and ground state.", "The gap in r²SCAN is typically 20 to 30% too narrow, by our tests."], "caution": "Some of these results are doubtful; see the notes after them.", "values": {"host_band_gap_eV": 3.59, "stable_charges": [1, -1], "transition_levels": [{"charges": "+1/-1", "above_valence_band_eV": 3.4, "below_conduction_band_eV": 0.18}]}, "structure": {"cell": {"a": 6.288, "c": 12.27}, "sites": [["Y", "2a", 0, 0, 0], ["Y", "4b", "1/3", "2/3", 0.0356], ["In", "6c", 0.3334, 0, 0.2702], ["O", "2a", 0, 0, 0.3022], ["O", "4b", "1/3", "2/3", 0.2422], ["O", "6c", 0.3059, 0, 0.0991], ["O", "6c", 0.3622, 0, 0.4397]], "relaxed_in": "r²SCAN", "starting_structure": "a measured one from the Crystallography Open Database"}, "ground_state": {"method": "r²SCAN", "program": "our DFT code", "energy_above_hull_meV_per_atom": 4, "magnetic_order": "none"}, "notes_on_the_results": {"notes": ["VASP then relaxed the perfect cell and two of the defect's structures in HSE06, on the same lattice. The perfect cell's atoms moved by up to 0.01 Å, which gained 0.01 eV, and the defect's structures were given the same moves beforehand. The valence-band top is the perfect cell's highest level, moved by r²SCAN's step from its k-point to the true top. The gap of 3.59 eV is HSE06's by our DFT code on r²SCAN's structure, plus the 0.02 eV by which relaxing widened it at the cell's k-point.", "With r²SCAN, VASP also relaxed the states that are stable or nearly so in a larger supercell, of 210 atoms whose images lie 13.8 Å apart, and corrected them likewise. That changed their energies by −0.02 eV at +1 and −0.07 eV at −1. HSE06 wasn't run in that cell, and its energies at those charges are given the same changes.", "As the Fermi level rises through the gap, the defect's charge goes from +1 to −1. (+1/−1) lies 3.40 eV above the valence-band top and 0.18 eV below the conduction-band bottom. It takes more than one electron at once (negative U), and there the charge 0 lies 0.15 eV higher by a hydrogen-like estimate.", "Counting from the valence-band top, the study from r²SCAN's energies, in HSE06's gap of 3.57 eV on r²SCAN's structure, has (+1/−1) at 3.29 eV.", "At a charge of +1, it has 1 O at 0.97 Å. At a charge of −1, it has 3 In at 1.99 Å and 3 O at 2.29 to 2.34 Å.", "The defect's own relaxation in HSE06 gained 0.01 eV at +1 and 0.01 eV at −1.", "From H₂ gas at 1000 K and 1 bar, whatever else that would form, H⁺ costs −1.86 eV with the Fermi level at the valence-band top.", "HSE06 often makes so wide a gap too narrow, by a few tenths of an eV or, in the widest, by over 2 eV, so levels may lie further from one edge or both than is given, and one just inside the true gap may be missed.", "The remaining notes are on the crystal's structure and ground state.", "Learned potentials relaxed some other structures of this formula and put them higher, and DFT didn't calculate them, so one may still be lower."]}, "run_times": {"this_property": ["Our DFT code, r²SCAN single point (30 atoms, 32 k-points): 22 s on 4 vCPUs (Intel Xeon 6975P-C).", "Our DFT code, HSE06 single point with band energies (30 atoms, 32 k-points, bands at 3 k-points): 97 s on 16 vCPUs (AMD EPYC).", "Our DFT code, r²SCAN single point with band energies (30 atoms, 75 k-points, bands at 4 k-points): 42 s on 4 vCPUs (Intel Xeon Platinum 8488C).", "Our DFT code, r²SCAN DFPT Γ-point phonons, permittivity and Born charges with their ground state (30 atoms, 75 k-points, further k-points of its own for the field's response): 14 min on 4 vCPUs (Intel Xeon Platinum 8375C).", "pydefect, finite-size charge corrections, 27 runs: 2 to 5 s each on 4 vCPUs, summing to 69 s.", "Its runs, timed or not, include those on the perfect crystal, and the semilocal search for the defect's structures."]}}